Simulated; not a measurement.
{"formula": "Sr2SeO5", "space_group": "I4mm", "property": "lattice thermal conductivity", "of": {"temperature_K": 300}, "method": {"name": "harmonic phonons by finite displacements in r²SCAN", "program": "Our DFT code for the forces and phonopy 4.13 for the interpolation, with our own scripts for the force constants and sums", "known_error": "In our tests of r²SCAN, 11 of 136 crystals with a measured structure had an imaginary mode, and in 7 crystals whose lowest mode was at 20i to 73i cm⁻¹, VASP's lay within 9 cm⁻¹ of it."}, "notes": ["Wavevectors q are in the reciprocal axes of the conventional cell.", "The remaining notes are on the crystal's structure and ground state.", "The gap in r²SCAN is typically 20 to 30% too narrow, by our tests."], "structure": {"cell": {"a": 5.742, "c": 7.209}, "sites": [["Sr", "4b", 0, 0.5, 0], ["Se", "2a", 0, 0, 0.2314], ["O", "2a", 0, 0, 0.0017], ["O", "8c", 0.2128, 0.2128, 0.2826]], "relaxed_in": "r²SCAN", "starting_structure": "a calculated one from the Alexandria database"}, "values": {"conductivity_W_per_m_K": null}, "ground_state": {"method": "r²SCAN", "program": "our DFT code", "energy_above_hull_meV_per_atom": 89, "magnetic_order": "none"}, "notes_on_the_results": {"notes": ["No conductivity was calculated, since the Boltzmann equation needs every phonon to be real.", "There are imaginary modes at 1 of the 5 wavevectors that were calculated. The lowest calculated mode is 34i cm⁻¹ at q = (2/5, 0, 0). It has 52% of its kinetic energy on Sr and 42% on O. O moves furthest. So the crystal would distort at 0 K, unless zero-point motion prevents it. Heat can make such a structure stable, which harmonic phonons can't show. The interpolation between the waves goes down to 53i cm⁻¹, which may be its own error."]}, "run_times": {"this_property": ["Our DFT code, r²SCAN single point, 39 runs: from 11 s (8 atoms, 5×5×5 k-mesh) to 38 s (16 atoms, 64 k-points) on 4 vCPUs (Intel Xeon), summing to 19 min.", "Our DFT code, r²SCAN single point, 7 runs (40 atoms, 25 k-points): 10 to 30 s each on 16 vCPUs, summing to 2.6 min.", "Our DFT code, r²SCAN DFPT permittivity and Born charges with their ground state (8 atoms, 5×5×5 k-mesh, further k-points of its own for the field's response): 25 s on 4 vCPUs (Intel Xeon).", "phonopy, phonon spectrum and thermal properties from given force constants (8 atoms): 3 s on 4 vCPUs (AMD EPYC).", "phonopy, phonon density of states from given force constants (8 atoms): 2 s on 4 vCPUs (AMD EPYC).", "Together these used 2.0 vCPU-hours."]}}